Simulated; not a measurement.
{"formula": "C4H5N9Zn", "space_group": "P2_1/c", "property": "electric field gradients and quadrupole couplings", "method": {"name": "r²SCAN+rVV10", "program": "dft", "known_error": "In our tests on 74 crystals, 83 quadrupole couplings of various elements lay typically 10% from the measured ones, and within 25% four times in five, though small ones can be far off."}, "notes": ["The gradients are for atoms at rest. Vzz is the tensor's principal value of largest size. A coupling is the size of eQVzz/h, for the isotope's tabulated quadrupole moment Q (Stone, IAEA, INDC(NDS)-0833, 2021). A site's number counts its element's sites in the structure's order.", "Our tests had no ²H, and no ¹⁴N in a molecule. Where water or a CH₃, NH₃ or NH₄ group turns, a measured coupling is an average, and can be far smaller.", "The remaining notes are on the crystal's structure and ground state.", "The gap in r²SCAN+rVV10 is typically 20 to 30% too narrow, by our tests."], "caution": "Some of these results are doubtful; see the notes after them.", "structure": {"cell": {"a": 7.669, "b": 13.681, "c": 10.192, "beta": 129.6}, "sites": [["Zn", "4e", 0.0185, 0.1363, 0.4586], ["C", "4e", 0.016, 0.7462, 0.7954], ["C", "4e", 0.2111, 0.6958, 0.8259], ["C", "4e", 0.4375, 0.571, 0.3167], ["C", "4e", 0.4578, 0.6633, 0.4025], ["N", "4e", 0.0784, 0.2287, 0.634], ["N", "4e", 0.0969, 0.1818, 0.3172], ["N", "4e", 0.246, 0.5472, 0.1635], ["N", "4e", 0.2548, 0.2085, 0.2075], ["N", "4e", 0.2819, 0.0418, 0.6305], ["N", "4e", 0.2647, 0.1548, 0.316], ["N", "4e", 0.3088, 0.7383, 0.2748], ["N", "4e", 0.4104, 0.5002, 0.6224], ["N", "4e", 0.4871, 0.0699, 0.7587], ["H", "4e", 0.1506, 0.6304, 0.7458], ["H", "4e", 0.3324, 0.671, 0.9583], ["H", "4e", 0.3954, 0.721, 0.7493], ["H", "4e", 0.3651, 0.1854, 0.0093], ["H", "4e", 0.4034, 0.6481, 0.477]], "relaxed_in": "r²SCAN+rVV10", "starting_structure": "a measured one from the Crystallography Open Database"}, "values": {"sites": {"Zn": {"Vzz_1e21_V_per_m2": 2.96, "asymmetry": 0.37, "isotope": "67Zn", "quadrupole_coupling_size_MHz": 8.73, "highest_NQR_line_MHz": 2.55}, "C1": {"Vzz_1e21_V_per_m2": -2.08, "asymmetry": 0.95}, "C2": {"Vzz_1e21_V_per_m2": 2.21, "asymmetry": 0.83}, "C3": {"Vzz_1e21_V_per_m2": -2.15, "asymmetry": 0.79}, "C4": {"Vzz_1e21_V_per_m2": 2.28, "asymmetry": 0.77}, "N1": {"Vzz_1e21_V_per_m2": 5.65, "asymmetry": 0.74, "Vzz_axis": "at 50° to its shortest bond (to C)", "isotope": "14N", "quadrupole_coupling_size_MHz": 2.79, "highest_NQR_line_MHz": 2.61}, "N2": {"Vzz_1e21_V_per_m2": 5.68, "asymmetry": 0.83, "Vzz_axis": "at 50° to its shortest bond (to C)", "isotope": "14N", "quadrupole_coupling_size_MHz": 2.81, "highest_NQR_line_MHz": 2.69}, "N3": {"Vzz_1e21_V_per_m2": 5.84, "asymmetry": 0.75, "Vzz_axis": "at 54° to its shortest bond (to C)", "isotope": "14N", "quadrupole_coupling_size_MHz": 2.88, "highest_NQR_line_MHz": 2.7}, "N4": {"Vzz_1e21_V_per_m2": -9.29, "asymmetry": 0.53, "Vzz_axis": "at 49° to its shortest bond (to N)", "isotope": "14N", "quadrupole_coupling_size_MHz": 4.59, "highest_NQR_line_MHz": 4.05}, "N5": {"Vzz_1e21_V_per_m2": 6.84, "asymmetry": 0.75, "Vzz_axis": "at 41° to its shortest bond (to N)", "isotope": "14N", "quadrupole_coupling_size_MHz": 3.38, "highest_NQR_line_MHz": 3.17}, "N6": {"Vzz_1e21_V_per_m2": -9.41, "asymmetry": 0.46, "Vzz_axis": "at 50° to its shortest bond (to N)", "isotope": "14N", "quadrupole_coupling_size_MHz": 4.65, "highest_NQR_line_MHz": 4.02}, "N7": {"Vzz_1e21_V_per_m2": -9.89, "asymmetry": 0.35, "Vzz_axis": "at 65° to the line to its nearest atom, an H", "isotope": "14N", "quadrupole_coupling_size_MHz": 4.89, "highest_NQR_line_MHz": 4.1}, "N8": {"Vzz_1e21_V_per_m2": -9.0, "asymmetry": 0.38, "Vzz_axis": "at 41° to its shortest bond (to C)", "isotope": "14N", "quadrupole_coupling_size_MHz": 4.45, "highest_NQR_line_MHz": 3.76}, "N9": {"Vzz_1e21_V_per_m2": -9.07, "asymmetry": 0.46, "Vzz_axis": "at 56° to its shortest bond (to N)", "isotope": "14N", "quadrupole_coupling_size_MHz": 4.48, "highest_NQR_line_MHz": 3.87}, "H1": {"Vzz_1e21_V_per_m2": 2.64, "asymmetry": 0.06, "isotope": "2H", "quadrupole_coupling_size_MHz": 0.183, "highest_NQR_line_MHz": 0.14}, "H2": {"Vzz_1e21_V_per_m2": 2.57, "asymmetry": 0.05, "isotope": "2H", "quadrupole_coupling_size_MHz": 0.178, "highest_NQR_line_MHz": 0.136}, "H3": {"Vzz_1e21_V_per_m2": 3.31, "asymmetry": 0.14, "isotope": "2H", "quadrupole_coupling_size_MHz": 0.229, "highest_NQR_line_MHz": 0.18}, "H4": {"Vzz_1e21_V_per_m2": 2.75, "asymmetry": 0.06, "isotope": "2H", "quadrupole_coupling_size_MHz": 0.19, "highest_NQR_line_MHz": 0.146}, "H5": {"Vzz_1e21_V_per_m2": 2.62, "asymmetry": 0.08, "isotope": "2H", "quadrupole_coupling_size_MHz": 0.181, "highest_NQR_line_MHz": 0.139}}}, "ground_state": {"method": "r²SCAN+rVV10", "program": "dft", "energy_above_hull_meV_per_atom": 242, "magnetic_order": "none"}, "notes_on_the_results": {"notes": ["By Löwdin's projections, N4's p orbital along the axis of Vzz holds 1.48 electrons, and the two across it 1.06 each on average; N6's p orbital along the axis of Vzz holds 1.48 electrons, and the two across it 1.05 each on average; N7's p orbital along the axis of Vzz holds 1.73 electrons, and the two across it 1.19 each on average. These counts move charge from anions to cations, so they compare only between sites with like neighbours, and to about 0.03 electron. In our tests such counts followed large changes of a gradient, but not always those of about 10%.", "Where the asymmetry is near 1, Vzz's sign and axis say little.", "The remaining notes are on the crystal's structure and ground state.", "Its volume ends 7% smaller than in the measured structure from which it began. The calculation leaves out thermal and zero-point expansion."]}, "run_times": {"this_property": ["r²SCAN+rVV10 single point with electric field gradients (76 atoms, 48 k-points): 36 s on 16 vCPUs (AMD EPYC).", "r²SCAN+rVV10 single point (76 atoms, 48 k-points): 54 s on 16 vCPUs (Intel Xeon).", "Together these used 24 vCPU-minutes."]}}